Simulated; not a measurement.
{"formula": "Zr6N5", "space_group": "C2/m", "property": "electric field gradients and quadrupole couplings", "method": {"name": "r²SCAN", "program": "dft", "known_error": "In our tests on 74 crystals, 83 quadrupole couplings of various elements lay typically 10% from the measured ones, and within 25% four times in five, though small ones can be far off."}, "notes": ["The gradients are for atoms at rest. Vzz is the tensor's principal value of largest size. A coupling is the size of eQVzz/h, for the isotope's tabulated quadrupole moment Q (Stone, IAEA, INDC(NDS)-0833, 2021). A site's number counts its element's sites in the structure's order."], "caution": "Some of these results are doubtful; see the notes after them.", "structure": {"cell": {"a": 5.633, "b": 9.739, "c": 5.622, "beta": 109.63}, "sites": [["Zr", "4i", 0.2413, 0, 0.7581], ["Zr", "8j", 0.2449, 0.1727, 0.2466], ["N", "2a", 0, 0, 0], ["N", "4g", 0, 0.334, 0], ["N", "4h", 0, 0.1644, 0.5]], "relaxed_in": "r²SCAN", "starting_structure": "a calculated one, made by putting other elements into a structure from the Materials Project or the Crystallography Open Database and relaxing it with the learned potential PET-OMat"}, "values": {"sites": {"Zr1": {"Vzz_1e21_V_per_m2": 2.14, "asymmetry": 0.01, "isotope": "91Zr", "quadrupole_coupling_size_MHz": 9.09, "highest_NQR_line_MHz": 2.73}, "Zr2": {"Vzz_1e21_V_per_m2": 1.34, "asymmetry": 0.1, "isotope": "91Zr", "quadrupole_coupling_size_MHz": 5.68, "highest_NQR_line_MHz": 1.7}, "N1": {"Vzz_1e21_V_per_m2": -0.26, "asymmetry": 0.44, "Vzz_axis": "along b", "isotope": "14N", "quadrupole_coupling_size_MHz": 0.129, "highest_NQR_line_MHz": 0.111}, "N2": {"Vzz_1e21_V_per_m2": 0.29, "asymmetry": 0.65, "Vzz_axis": "at 49° to its shortest bond (to Zr)", "isotope": "14N", "quadrupole_coupling_size_MHz": 0.146, "highest_NQR_line_MHz": 0.133}, "N3": {"Vzz_1e21_V_per_m2": 0.3, "asymmetry": 0.03, "Vzz_axis": "at 81° to its shortest bond (to Zr)", "isotope": "14N", "quadrupole_coupling_size_MHz": 0.146, "highest_NQR_line_MHz": 0.111}}}, "ground_state": {"method": "r²SCAN", "program": "dft", "energy_above_hull_meV_per_atom": 0, "magnetic_order": "none"}, "notes_on_the_results": {"notes": ["At N1, a coarser mesh of k-points changes the gradient by 7%.", "At N2, a coarser mesh of k-points changes the gradient by 5%.", "By Löwdin's projections, N1's p orbital along the axis of Vzz holds 1.42 electrons, and the two across it 1.40 each on average; N2's p orbital along the axis of Vzz holds 1.39 electrons, and the two across it 1.41 each on average; N3's p orbital along the axis of Vzz holds 1.41 electrons, and the two across it 1.42 each on average. These counts move charge from anions to cations, so they compare only between sites with like neighbours, and to about 0.03 electron. In our tests an imbalance of under 0.2 electron followed the gradient poorly.", "At Zr1 and Zr2, a coarser mesh of k-points may change the gradient by up to a quarter, or by 0.04 × 10²¹ V/m² where it is small."]}, "run_times": {"this_property": ["r²SCAN single point with electric field gradients, 2 runs (11 atoms): 8 s (600 k-points) and 13 s (1,584 k-points) on 16 vCPUs (AMD EPYC).", "r²SCAN single point (11 atoms, 600 k-points): 7 s on 16 vCPUs (AMD EPYC).", "Together these used 7.5 vCPU-minutes."]}}